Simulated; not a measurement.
{"formula": "ZrNAt", "space_group": "Pmmn", "property": "relaxed structure and formation energy", "method": {"name": "r²SCAN+rVV10", "program": "our DFT code", "known_error": "On layered crystals in our tests, it missed measured formation enthalpies by 0.08 eV per atom and volumes by 1.9% on average."}, "notes": ["A learned potential took the relaxation's first steps, and DFT finished it. No distortion of lower symmetry was looked for, except any that an order of spins or orbitals brings, so the crystal may be unstable against one.", "The values with spin–orbit coupling rest on a further run, with no atom moved. All the others leave it out. In our tests on six compounds, our DFT code and VASP differed by 0.01 eV per atom on average in the coupling's effect on the formation energy.", "The hull is built from a list of measured and predicted phases of these elements, in the same method. Most of those were relaxed by a learned potential and then loosely by DFT, which in a few left the potential's cell as it was.", "Nearly all the compounds of At from which the hull is built are copies of like elements' compounds, so a missing competing phase is likelier than usual.", "Spin–orbit coupling, left out unless a result names it, is strong in At. In our r²SCAN tests it raised four astatides' formation energies by 0.2 eV per At atom, lowered KAtF₄'s by as much, and narrowed the astatides' gaps by up to 0.9 eV.", "Astatine has no stable isotope, so this crystal is radioactive.", "Its two gaps alone don't show whether spin–orbit coupling has inverted the bands.", "With spin–orbit coupling a gap in r²SCAN+rVV10 is usually too narrow, unless the bands are inverted, so it needn't be nearer the real one than the gap without."], "caution": "Some of these results are doubtful; see the notes after them.", "structure": {"origin_choice": 2, "cell": {"a": 3.798, "b": 4.109, "c": 9.714}, "sites": [["Zr", "2a", 0.25, 0.25, 0.0863], ["N", "2b", 0.25, 0.75, 0.0225], ["At", "2b", 0.25, 0.75, 0.6669]], "relaxed_in": "r²SCAN+rVV10", "before_relaxation": {"source": "a guess, made by putting other elements into another crystal's structure, with its cell estimated from like compounds, by learned potentials and a fit to DFT's volumes", "space_group": "Pmmn", "origin_choice": 2, "cell": {"a": 3.812, "b": 4.143, "c": 9.952}, "sites": [["Zr", "2a", 0.25, 0.25, 0.0848], ["N", "2b", 0.25, 0.75, 0.0196], ["At", "2b", 0.25, 0.75, 0.6666]]}}, "values": {"formation_energy_eV_per_atom": -1.531, "energy_above_hull_meV_per_atom": 0, "band_gap_eV": 1.09, "gap_is_direct": true, "least_direct_gap_eV": 1.09, "density_g_per_cm3": 6.91, "volume_Å3_per_atom": 25.26, "magnetic_order": "none", "formation_energy_with_spin_orbit_eV_per_atom": -1.469, "band_gap_with_spin_orbit_eV": 0.54, "least_direct_gap_with_spin_orbit_eV": 0.54, "dimensions_of_bonding": 2, "is_polar": false, "nearest_neighbours_Å": {"Zr–N": 2.15, "Zr–At": 3.06}, "neighbours": {"Zr": "4 N (2 at 2.15 and 2 at 2.17 Å) and 2 At at 3.06 Å", "N": "4 Zr (2 at 2.15 and 2 at 2.17 Å)", "At": "2 Zr at 3.06 Å (77° apart)"}, "shortest_distances_of_other_pairs_Å": {"Zr–Zr": 3.26}, "lowest_mixture_of_other_formulas": [{"formula": "Zr3N4", "space_group": "Pnma", "share_of_atoms": 0.583, "formation_energy_eV_per_atom": -1.877, "structure_is_from": "the Materials Project"}, {"formula": "ZrAt4", "space_group": "C2/c", "share_of_atoms": 0.417, "formation_energy_eV_per_atom": -0.785, "structure_is_by_analogy": true}], "energy_above_that_mixture_meV_per_atom": -109}, "notes_on_the_results": {"notes": ["Through its 4 N, Zr shares edges with 4 Zr, and corners with 4 Zr (Zr–N–Zr 122 to 146°). That count leaves out At.", "The strongest bonds, judged by their lengths, form layers, and the shortest contact between those is At–At at 4.28 Å.", "The formation energy is relative to ω-Zr (lower in r²SCAN+rVV10 than its usual form), N₂ molecules and solid At₂ (a calculated form, as the solid has never been made).", "Another structure of this formula, one built by analogy with a form of ZrNI, in space group R-3m, lies 41 meV per atom above the crystal.", "The relaxed crystal is itself among the listed phases, one built by analogy with a form of ZrNI.", "No moments survive from a start with parallel spins.", "The band gap is direct, at Γ.", "At its size, the gap in r²SCAN+rVV10 is typically 20 to 40% too narrow, by our tests, and can be under half the real one."]}, "run_times": {"relaxation_and_ground_state": ["The learned potential PET-MAD, first guess at the structure, which DFT may not use (6 atoms): 11 s on 4 vCPUs (AMD EPYC).", "Our DFT code, r²SCAN+rVV10 single point, 2 runs (6 atoms): 12 s (40 k-points) and 38 s (60 k-points, spin-polarised) on 4 vCPUs (Intel Xeon).", "Our DFT code, r²SCAN+rVV10 relaxation (6 atoms, 120 k-points, 22 steps): 6.4 min on 4 vCPUs (Intel Xeon).", "Our DFT code, r²SCAN+rVV10 relaxation (6 atoms, 252 k-points, 2 steps): 13 s on 16 vCPUs (Intel Xeon).", "Our DFT code, r²SCAN+rVV10 single point with band energies, 2 runs (6 atoms, 60 k-points): 17 s (bands at 11 k-points) and 31 s (bands at 102 k-points) on 4 vCPUs (Intel Xeon).", "Our DFT code, r²SCAN+rVV10+SOC single point with band energies (6 atoms, 40 k-points, bands at 14 k-points): 72 s on 4 vCPUs (Intel Xeon).", "Our DFT code, r²SCAN+rVV10+SOC single point with band energies (6 atoms, 40 k-points, with a search for the band edges over many further k-points): 97 s on 16 vCPUs (Intel Xeon).", "Together these used 67 vCPU-minutes."]}}